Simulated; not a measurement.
{"formula": "Nb2PtN", "space_group": "Cmcm", "property": "plasma frequency and Fermi velocity", "method": {"name": "r²SCAN", "program": "The DFT code and BoltzTraP2 26.3.1", "known_error": "In our tests on 28 metals, its plasma frequencies missed the measured ones by 13% in the median and were mostly too high, most of all in the magnets Fe and FeSn, at 1.7 and 2.6 times the measured."}, "notes": ["BoltzTraP2 interpolated the bands from 797 irreducible k-points. The sums over the Fermi surface are at 300 K, without spin–orbit coupling. The plasma frequency is Drude's, unscreened. All electrons are taken to have one mean free path λ, which isn't calculated. Correlations that make electrons heavier are left out."], "values": {"plasma_frequency_eV": 3.95, "rms_fermi_velocity_1e5_m_per_s": 4.34, "resistivity_times_mean_free_path_1e-16_ohm_m2": 14.6, "lowest_plasma_frequency_eV": 1.69, "highest_plasma_frequency_eV": 5.44, "resistivity_times_mean_free_path_along_best_axis_1e-16_ohm_m2": 7.93, "resistivity_times_mean_free_path_along_worst_axis_1e-16_ohm_m2": 65.4}, "structure": {"cell": {"a": 2.898, "b": 17.224, "c": 4.368}, "sites": [["Nb", "4c", 0, 0.1041, 0.25], ["Nb", "4c", 0, 0.2963, 0.25], ["Pt", "4c", 0, 0.4533, 0.25], ["N", "4c", 0, 0.6997, 0.25]], "relaxed_in": "r²SCAN", "starting_structure": "a calculated one from the Alexandria database"}, "ground_state": {"method": "r²SCAN", "program": "dft", "energy_above_hull_meV_per_atom": 49, "magnetic_order": "none"}, "notes_on_the_results": {"notes": ["The plasma frequency is 5.44 eV along a, 3.80 along c and 1.69 along b, with a root mean square of 3.95. On their own k-mesh, these sums have 0.43 states per eV and atom at the Fermi level.", "The resistivity times λ is 7.93 × 10⁻¹⁶ Ω m² along a, 15.5 along c and 65.4 along b, with a harmonic mean of 14.6."]}, "run_times": {"this_property": ["r²SCAN single point with band energies (8 atoms, 450 k-points, bands at 125 k-points): 14 s on 4 vCPUs (AMD EPYC).", "r²SCAN single point with band energies, 4 runs (8 atoms, 450 k-points): from 9 s (bands at 330 k-points) to 17 s (bands at 320 k-points) on 16 vCPUs (AMD EPYC), summing to 52 s.", "BoltzTraP2, band interpolation and Boltzmann transport, 3 runs (8 atoms, 6 bands): from 4 s (125 irreducible k-points) to 7 s (797 irreducible k-points) on 4 vCPUs (AMD EPYC), summing to 17 s.", "Together these used 16 vCPU-minutes."]}}